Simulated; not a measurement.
{"series": "Defects on B's site in cubic BN, at a charge of −2, as scatterers of heat", "what_changes": "the guest", "about": "These values are gathered from the members' own records, and the series may have further members that aren't given here. A pair of members is compared in the methods that have both. The methods disagree on it if two put it in opposite orders, each by more than any stated margin, and it's otherwise too close to tell if one is within that margin. Signs are counted likewise. A percentage is null where the mean size is within the margin. Agreement between methods doesn't show that they're right.", "quantities": [{"quantity": "the thermal resistivity that 1e20 defects per cm³ add at 300 K, in m K/kW", "methods_and_checks": ["Each value is from VASP's force constants in that method, our T-matrix for one defect, and phono3py's Boltzmann equation, with our own sum over the three lowest branches. HSE06 and PBEsol take part of their force constants from r²SCAN, so the three aren't independent. Scattering by free carriers is left out, and for dopants that give them the measured added resistivity is typically four times r²SCAN's. For other impurities r²SCAN's is typically off by a factor of 1.6, either way. Both missed our pass mark of 1.5. Defects nearly always lower the conductivity, so the tally of signs says little here."], "members": [{"member": "Na", "r²SCAN": 1.88, "HSE06": 1.74, "PBEsol": 1.79}, {"member": "Fe", "r²SCAN": 2.02, "HSE06": 1.89, "PBEsol": 1.97}, {"member": "Cu", "r²SCAN": 1.89, "HSE06": 1.76, "PBEsol": 1.85}], "agreement": {"all methods": {"on_each_member's_sign": {"agree": 3, "disagree": 0}, "on_each_pair's_order": {"agree": 3, "disagree": 0}}, "HSE06 against r²SCAN": {"on_each_member's_sign": {"agree": 3, "disagree": 0}, "on_each_pair's_order": {"agree": 3, "disagree": 0}, "mean_difference": -0.133, "mean_absolute_difference_as_percent_of_the_mean_size": 6.9, "mean_absolute_difference_in_changes_between_members_as_percent_of_their_mean_size": 7.1}, "PBEsol against r²SCAN": {"on_each_member's_sign": {"agree": 3, "disagree": 0}, "on_each_pair's_order": {"agree": 3, "disagree": 0}, "mean_difference": -0.06, "mean_absolute_difference_as_percent_of_the_mean_size": 3.1, "mean_absolute_difference_in_changes_between_members_as_percent_of_their_mean_size": 35.7}}}, {"quantity": "the fall in the conductivity, as a mean over directions, at 300 K with 1e20 defects per cm³, in per cent", "methods_and_checks": ["Each value is from VASP's force constants in that method, our T-matrix for one defect, and phono3py's Boltzmann equation, with our own sum over the three lowest branches. HSE06 and PBEsol take part of their force constants from r²SCAN, so the three aren't independent. Scattering by free carriers is left out, and for dopants that give them the measured added resistivity is typically four times r²SCAN's. For other impurities r²SCAN's is typically off by a factor of 1.6, either way. Both missed our pass mark of 1.5. Defects nearly always lower the conductivity, so the tally of signs says little here."], "members": [{"member": "Na", "r²SCAN": 59.7, "HSE06": 60.5, "PBEsol": 60.2}, {"member": "Fe", "r²SCAN": 61.5, "HSE06": 62.4, "PBEsol": 62.4}, {"member": "Cu", "r²SCAN": 59.9, "HSE06": 60.8, "PBEsol": 60.9}], "agreement": {"margin": 1.0, "all methods": {"on_each_member's_sign": {"agree": 3, "disagree": 0}, "on_each_pair's_order": {"agree": 2, "disagree": 0, "too_close_to_tell": 1}}, "HSE06 against r²SCAN": {"on_each_member's_sign": {"agree": 3, "disagree": 0}, "on_each_pair's_order": {"agree": 2, "disagree": 0, "too_close_to_tell": 1}, "mean_difference": 0.867, "mean_absolute_difference_as_percent_of_the_mean_size": 1.4, "mean_absolute_difference_in_changes_between_members_as_percent_of_their_mean_size": 5.6}, "PBEsol against r²SCAN": {"on_each_member's_sign": {"agree": 3, "disagree": 0}, "on_each_pair's_order": {"agree": 2, "disagree": 0, "too_close_to_tell": 1}, "mean_difference": 0.8, "mean_absolute_difference_as_percent_of_the_mean_size": 1.3, "mean_absolute_difference_in_changes_between_members_as_percent_of_their_mean_size": 27.8}}}, {"quantity": "the guest's mean stiffness against being moved alone, as a change in per cent from that of the atom that it replaces", "methods_and_checks": ["Each value is from VASP's force constants in that method, our T-matrix for one defect, and phono3py's Boltzmann equation, with our own sum over the three lowest branches. HSE06 and PBEsol take part of their force constants from r²SCAN, so the three aren't independent. Scattering by free carriers is left out, and for dopants that give them the measured added resistivity is typically four times r²SCAN's. For other impurities r²SCAN's is typically off by a factor of 1.6, either way. Both missed our pass mark of 1.5."], "members": [{"member": "Na", "r²SCAN": -28.0, "HSE06": -31.0, "PBEsol": -31.0}, {"member": "Fe", "r²SCAN": -18.0, "HSE06": -18.0, "PBEsol": -20.0}, {"member": "Cu", "r²SCAN": -28.0, "HSE06": -31.0, "PBEsol": -29.0}], "agreement": {"margin": 2.0, "all methods": {"on_each_member's_sign": {"agree": 3, "disagree": 0}, "on_each_pair's_order": {"agree": 2, "disagree": 0, "too_close_to_tell": 1}}, "HSE06 against r²SCAN": {"on_each_member's_sign": {"agree": 3, "disagree": 0}, "on_each_pair's_order": {"agree": 2, "disagree": 0, "too_close_to_tell": 1}, "mean_difference": -2.0, "mean_absolute_difference_as_percent_of_the_mean_size": 8.1, "mean_absolute_difference_in_changes_between_members_as_percent_of_their_mean_size": 30.0}, "PBEsol against r²SCAN": {"on_each_member's_sign": {"agree": 3, "disagree": 0}, "on_each_pair's_order": {"agree": 2, "disagree": 0, "too_close_to_tell": 1}, "mean_difference": -2.0, "mean_absolute_difference_as_percent_of_the_mean_size": 8.1, "mean_absolute_difference_in_changes_between_members_as_percent_of_their_mean_size": 20.0}}}]}